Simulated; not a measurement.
{"formula": "Sr3YSe4", "space_group": "Cmmm", "property": "optical response and colour of a metal", "method": {"name": "r²SCAN+rVV10", "program": "dft", "known_error": "In our tests on 21 metals, its reflectance near 633 nm missed the measured one by 4 percentage points in the median, but by 19 to 28 in copper, TiN and AuAl₂, and in an earlier test by 38 in VN."}, "notes": ["The spectrum is that of independent particles, without local fields or spin–orbit coupling. The free electrons' damping isn't calculated, but taken as 0.1 eV. The transitions between bands are smeared by 0.1 eV, and their lifetimes, which would smooth peaks and dips, are left out.", "A reflectance is a flat surface's at normal incidence, and the colour is that of its mirror reflection in daylight. They and ε are means over polarisations. The film is free-standing and has that mean ε, and the sunlight is AM1.5G. The sphere is far smaller than the wavelength, and a value for a range is a mean over photon energy.", "The lowest plasmon is taken as the first energy at which ε₁ rises through zero with an ε₂ under 2, or under 5 if that zero is sharp. The strongest peak of energy loss can lie far higher."], "structure": {"cell": {"a": 8.643, "b": 12.183, "c": 4.283}, "sites": [["Sr", "2a", 0, 0, 0], ["Sr", "4f", 0.25, 0.25, 0.5], ["Y", "2b", 0.5, 0, 0], ["Se", "4h", 0.2648, 0, 0.5], ["Se", "4i", 0, 0.2587, 0]], "relaxed_in": "r²SCAN+rVV10", "starting_structure": "a calculated one from the Alexandria database"}, "values": {"unscreened_plasma_energy_of_free_electrons_eV": 3.22, "least_unscreened_plasma_energy_over_polarisations_eV": 3.05, "polarisation_of_plasmon_and_onset": "along c", "lowest_plasmon_eV": 1.45, "interband_onset_eV": null, "width_of_clear_window_above_plasmon_eV": 2.17, "reflectance_percent": {"450 nm": 14, "550 nm": 9, "633 nm": 6, "650 nm": 5}, "permittivity_at_633_nm": {"ε1": 2.4, "ε2": 0.63}, "interband_ε2": {"0.5 eV": 0.13, "0.75 eV": 0.13, "1 eV": 1.8, "1.25 eV": 0.89, "1.5 eV": 0.63, "2 eV": 0.43, "3 eV": 0.22, "5 eV": 5.1}, "colour_CIELAB": {"L*": 36, "a*": -3, "b*": -13, "C*": 14}, "sunlight_absorbed_by_an_opaque_piece_percent": 71, "daylight_through_a_10_nm_film_percent": 94, "width_of_hyperbolic_range_eV": 0.0, "absorption_of_a_small_sphere_in_water_um2_per_um3": {"400 to 700 nm": 2.1, "700 to 1350 nm": 23}, "mean_interband_ε2_from_800_to_2500_nm": 0.76}, "ground_state": {"method": "r²SCAN+rVV10", "program": "dft", "energy_above_hull_meV_per_atom": 33, "magnetic_order": "none"}, "notes_on_the_results": {"notes": ["The free electrons' plasma energy is 3.22 eV (3.2 along a, 3.1 along b and 3.4 along c). The plasmon is given for light polarised along c, where the crystal conducts best. With the transitions between bands, the lowest plasmon lies at 1.45 eV, where that polarisation's ε₁ rises through zero and ε₂, with the free electrons' part, is 0.56. By axis, the lowest plasmons are: 1.37 eV along a, 1.42 eV along b and 1.45 eV along c.", "Up to 8 eV, the mean ε₂ of the transitions between bands has local peaks of 1.6 at 1.0 eV, 5.8 at 4.3 eV and 7.7 at 6.4 eV. For light polarised along c, the ε₂ of the transitions between bands is already over 1 at 0.3 eV, the lowest energy that is looked at, so no onset is given. But it falls under 1 higher up. Counting only energies below 5 eV, it stays there longest from 0.33 eV, and that stretch ends at 3.62 eV. It stays under 1 from the plasmon up to 3.62 eV, which is a clear window of 2.17 eV.", "At 633 nm, depending on the polarisation, it reflects 6% along a, 7% along b and 5% along c, a contrast of 2 points.", "Between 0.5 and 5 eV, a small sphere of it in water absorbs with its most prominent peak at 1.15 eV, where its cross-section for each volume is 71 μm² per μm³ and ε is −3.5 + 0.92i for the polarisation that absorbs most. The sphere's plasmon needs ε₁ near −3.5 and a small ε₂.", "From 6.61 eV to 6.86 eV, ε₁ is negative for one polarisation and positive for another, and that is the widest of several such stretches. But to count as hyperbolic it has to be larger in size than ε₂ in both, and no such range is 0.05 eV wide. Within that stretch it comes nearest at 6.68 eV, where ε is 1.6 + 7.0i along a, −0.12 + 6.5i along b and 1.1 + 6.9i along c."]}, "run_times": {"this_property": ["r²SCAN+rVV10 single point with independent-particle optics (8 atoms, 250 k-points, 136 bands, k·p interpolation between the k-points): 92 s on 4 vCPUs (AMD EPYC)."]}}